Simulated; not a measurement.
{"formula": "Na3EuF7", "space_group": "Cm", "property": "effective masses", "method": {"name": "r²SCAN without spin–orbit coupling or phonons, as the bare bands' conductivity masses, averaged over each edge's carriers at 300 K", "program": "The DFT code and BoltzTraP2 26.3.1"}, "notes": ["A carrier's mass is the harmonic mean over directions.", "The distance to the next band is the least at one k-point, among the states within 0.1 eV of the edge.", "A density-of-states mass is that of one band with both spins which would hold as many carriers.", "Spin–orbit coupling on its heavy atoms can change the masses markedly.", "The moments are held in their order, which a real crystal may have lost at 300 K. Another order, even of nearly the same energy, can halve or double a heavy mass.", "Coordinates of k are in the reciprocal axes of the conventional cell.", "The remaining notes are on the crystal's structure and ground state.", "r²SCAN puts Eu's filled 4f levels too high, which narrows the gap of a compound of divalent Eu or closes it, and its volume can be 5% too small. It also binds trivalent Eu too weakly, by about 0.6 eV for each Eu atom beyond its usual error, in our test against measurement.", "Beside the open 4f shell of trivalent Ce, Eu or Yb, the gap in r²SCAN usually opens at the 4f levels, and was 4 to 8 times too narrow in our tests on five oxides.", "r²SCAN can choose the wrong magnetic order, or give one to a crystal that really has none."], "caution": "Some of these results are doubtful; see the notes after them.", "structure": {"cell": {"a": 7.928, "b": 7.501, "c": 6.59, "beta": 126.41}, "sites": [["Na", "2a", 0, 0, 0], ["Na", "4b", -0.0012, 0.2703, 0.5399], ["Eu", "2a", 0.4558, 0, 0.002], ["F", "2a", 0.1017, 0, 0.7411], ["F", "2a", 0.3577, 0, 0.2623], ["F", "2a", 0.6676, 0, 0.89], ["F", "4b", 0.1235, 0.2831, 0.2622], ["F", "4b", 0.3556, 0.2331, 0.761]], "relaxed_in": "r²SCAN", "starting_structure": "a calculated one from the Alexandria database"}, "values": {"electron_mass_mₑ": 14, "electron_masses_by_direction_mₑ": {"at 7° from a": 10, "along b": 14, "at 7° from the normal to the ab plane": 21}, "electron_density_of_states_mass_mₑ": 6.2, "effective_density_of_conduction_states_at_300_K_per_cm3": 3.8e+20, "conduction_bottom_at": "zone-boundary point k = (0, 1, 0)", "distance_to_the_next_conduction_band_of_its_spin_eV": 0.26, "distance_to_the_conduction_bottom_of_the_other_spin_eV": 3.85, "hole_mass_mₑ": 5.7, "hole_masses_by_direction_mₑ": {"along a": 4.0, "along b": 4.8, "normal to the ab plane": 15}, "hole_density_of_states_mass_mₑ": 6.8, "effective_density_of_valence_states_at_300_K_per_cm3": 4.4e+20, "valence_top_at": "Γ", "distance_to_the_next_valence_band_of_its_spin_eV": 0.0, "distance_to_the_valence_top_of_the_other_spin_eV": 0.15}, "ground_state": {"method": "r²SCAN", "program": "dft", "energy_above_hull_meV_per_atom": 34, "magnetic_order": "ferromagnetic"}, "notes_on_the_results": {"notes": ["HSE06 puts the valence top at zone-boundary point k = (0, 0, 0.5), so the holes' masses may differ from these.", "The gap of these bands, 0.36 eV, is well under HSE06's, 1.21, so their edges may be other states than the real ones, or have other shapes.", "The remaining notes are on the crystal's structure and ground state.", "Its Eu has a moment of about 6 μB, which marks it as trivalent, or nearly so. The real trivalent ion has no moment in its ground state, since its orbital moment, which is left out here, cancels its spin. r²SCAN also puts its one empty majority-spin 4f level at or just above the Fermi level, which closes any real gap or makes it far too narrow."], "on_the_method": {"known_error": "We have no test on magnets or on bands as narrow as its electrons' and holes', whose masses depend strongly on the functional, and whose real carriers often hop as small polarons."}}, "run_times": {"this_property": ["r²SCAN single point with band energies, 4 runs (11 atoms, 384 k-points, spin-polarised): from 40 s (bands at 304 k-points) to 65 s (bands at 320 k-points) on 16 vCPUs (Intel Xeon), summing to 3.5 min.", "BoltzTraP2, band interpolation and Boltzmann transport (11 atoms, 11 bands, 373 irreducible k-points): 9 s on 4 vCPUs (AMD EPYC).", "Together these used 57 vCPU-minutes."]}}